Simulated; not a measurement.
{"material": "amorphous SiO₂/largely crystalline HfO₂ with an oxide layer of 50% Ca and 50% Sr", "family": "dipole layers between amorphous silica and largely crystalline hafnia", "design": {"dopant": "Sr", "codopant": "Ca", "share": 50}, "added_cations_1e14_per_cm2": {"Ca": 3.63, "Sr": 3.63}, "method": "Learned potentials made this structure. NEP89 quenched the two films, and PET-MAD relaxed them, and then, with every mass set to 25 u, melted the middle of the stack at 5000 K, held it at 3200 K for 4.5 ps, cooled it to 1400 K in 9 ps and then to 100 K, and relaxed it. r²SCAN at 500 eV (PAW, Γ point, dipole correction) then relaxed it for up to 12 steps, towards 0.12 eV/Å. Atoms tagged 0 stayed where the potentials put them, and those tagged 2 moved as one body. The undoped stacks' and crystalline oxides' values were calculated beforehand in the DFT code, with the same PAW files. A threshold shift is the vacuum step of a blank, which is the same stack with a layer of HfO₂, less this stack's.", "check_against_measurements": "This method missed its check: for six elements, differences between mean shifts were 0.32 V off, where 0.25 was allowed and predicting no change gives 0.44. That supports a large change's direction, and not its size. The other quantities are unchecked. No measured shift was compared for Ca. Measured with Sr alone, in other stacks: the most negative of five caps of unknown dose (Kirsch et al., Applied Physics Letters, 2008), whose shifts were 0.25 to 0.6 V in size (Sivasubramani et al., VLSI Symposium 2007).", "limits": "There is no silicon channel, gate metal or fixed charge, and the layer was put at the interface by hand. The potentials have no explicit long-range electrostatics. PET-MAD's energies favour large dipoles more than r²SCAN's do, so it probably exaggerates differences between layers. The slab's free faces can set its gap. The melt's height is fixed by an assumed volume for each oxide, which the added thickness mostly repeats.", "note": "This is one small glass. Its step scatters from glass to glass by 0.6 to 1.2 V, depending on the layer, so only the mean of many is a prediction. A state's shares are as the DFT code divides it among the atoms, and another division would give other shares.", "zero_of_the_shifts": "The blank only adds HfO₂ to HfO₂, which should shift nothing, yet its vacuum step lies 0.26 ± 0.05 V from that of the stack with no layer, for an unknown cause. So the zero of these shifts is unsure by about that much, and those from the blank were mostly more negative than the measured ones.", "threshold_shift_of_all_cells_V": {"mean": -1.178, "standard_error": 0.075, "cells": 127, "mean_from_the_stack_with_no_layer": -0.917}, "r2SCAN": {"vacuum_step_hafnia_less_silica_eV": 0.982, "slab_gap_eV": 2.912, "highest_filled_state_shares": {"O": 0.93, "Si": 0.0, "Hf": 0.01, "Sr": 0.04, "Ca": 0.02}, "lowest_empty_state_shares": {"O": 0.67, "Si": 0.32, "Hf": 0.0, "Sr": 0.01, "Ca": 0.0}, "threshold_shift_V": -1.866, "largest_force_left_eV_per_angstrom": 0.104, "dopants": {"Ca": {"effective_coordination_number": 5.17, "oxygen_bond_angstrom": 2.355, "share_of_its_oxygens_on_Si": 0.06, "share_of_its_oxygens_on_Hf": 0.89}, "Sr": {"effective_coordination_number": 3.97, "oxygen_bond_angstrom": 2.469, "share_of_its_oxygens_on_Si": 0.38, "share_of_its_oxygens_on_Hf": 0.54}}, "Si_O_Si_bridges": 45, "oxygens_on_one_Si": 5, "O_O_bonds": 0}, "structure_from_the_learned_potentials": {"cell_angstrom": [10.5, 10.5, 29.0], "elements": "O Si O O O O Si O O O Si O O Si O O Si Si Si O O Si O O O Si Si O Si O O O Si O O Si Si O O Si O Si O Si O O O O Si Si O O Si O O Si O O Si O O O O O O O Si O O O Si O O O Hf O O O O O Hf O O Hf O O Hf O O O Hf O O O Hf O O O Hf O Hf O O O O O O O O O O O Hf O O Hf Hf Hf O O Hf O O Hf Hf Hf Hf Hf Hf Hf O O O Hf Hf Hf O O O O O O Hf O O Sr O Sr O Ca O O Ca O Ca Ca Sr O O Sr", "tags": "0100100010110011011101001011001101001001100010000001001000010111011011111122122211121122122121122121112221121222221121222221212221111111211112121111111111111111", "positions_angstrom": [[7.891, 5.193, 6.455], [9.387, 1.721, 10.513], [6.822, 0.282, 8.185], [1.609, 0.13, 8.135], [1.839, 1.657, 10.416], [0.536, 1.276, 6.014], [8.693, 3.921, 7.119], [8.406, 7.182, 8.156], [2.907, 9.235, 11.784], [0.491, 7.145, 8.049], [8.918, 4.596, 10.239], [7.813, 1.732, 10.033], [2.058, 3.404, 5.505], [9.74, 7.282, 9.095], [9.651, 6.059, 10.236], [6.854, 8.755, 9.994], [4.563, 2.6, 8.394], [2.016, 8.119, 12.638], [3.402, 5.18, 12.364], [7.358, 4.609, 10.788], [5.439, 8.671, 7.888], [9.749, 9.278, 11.405], [3.94, 5.146, 5.366], [1.858, 6.798, 5.776], [4.036, 7.798, 10.06], [4.308, 0.776, 6.065], [6.165, 5.745, 10.788], [0.465, 8.552, 12.196], [6.03, 9.64, 9.038], [7.02, 7.79, 5.982], [7.202, 1.759, 14.031], [3.92, 1.664, 12.272], [7.302, 1.797, 8.451], [9.816, 8.692, 9.886], [4.41, 7.724, 5.62], [0.564, 7.515, 6.452], [6.893, 8.282, 12.457], [9.622, 7.086, 5.824], [4.414, 2.258, 5.316], [3.078, 2.446, 11.183], [9.782, 0.46, 11.464], [1.221, 1.483, 8.938], [6.127, 2.892, 8.491], [3.434, 6.524, 6.102], [4.814, 5.159, 11.434], [3.928, 3.719, 7.439], [5.436, 10.142, 5.708], [4.317, 1.161, 7.656], [8.194, 6.815, 6.576], [3.628, 3.622, 5.85], [8.135, 2.38, 7.167], [3.932, 4.86, 13.833], [0.884, 2.815, 6.434], [3.536, 6.479, 7.712], [10.116, 1.461, 9.106], [1.424, 10.497, 6.513], [8.848, 4.271, 8.68], [2.868, 0.084, 5.777], [5.616, 8.594, 6.271], [9.591, 3.292, 11.014], [0.703, 9.109, 6.195], [6.797, 6.847, 11.726], [2.568, 3.927, 11.696], [4.733, 10.246, 9.89], [10.112, 3.799, 6.346], [4.067, 2.738, 9.895], [4.617, 7.091, 8.776], [1.507, 2.741, 7.95], [5.796, 6.093, 9.199], [8.349, 9.034, 12.182], [4.319, 9.142, 11.028], [2.531, 6.577, 12.196], [3.662, 9.142, 16.603], [8.403, 9.304, 17.912], [9.975, 0.678, 22.154], [8.228, 10.062, 21.868], [7.765, 1.51, 17.756], [6.476, 9.74, 23.679], [8.226, 7.338, 21.675], [8.223, 2.088, 21.668], [9.939, 5.16, 17.863], [4.397, 3.585, 17.854], [6.194, 4.451, 15.951], [4.725, 8.592, 23.257], [9.953, 6.269, 19.949], [6.34, 9.94, 16.055], [1.224, 8.594, 23.26], [1.224, 4.815, 21.87], [4.692, 0.8, 18.061], [4.724, 10.062, 21.865], [8.224, 3.339, 23.254], [6.308, 3.372, 19.795], [8.226, 4.813, 21.868], [1.208, 6.403, 17.979], [8.272, 7.679, 19.424], [2.976, 2.047, 23.624], [2.98, 7.298, 23.632], [8.309, 6.52, 17.773], [6.475, 5.927, 22.159], [2.958, 0.898, 20.039], [10.082, 10.428, 17.979], [1.532, 1.144, 17.917], [4.723, 4.814, 21.869], [6.472, 7.299, 23.627], [6.474, 2.047, 23.622], [4.518, 6.33, 17.943], [8.67, 3.937, 18.738], [4.721, 7.339, 21.672], [2.93, 6.187, 20.055], [4.723, 2.088, 21.668], [9.971, 2.046, 23.627], [1.224, 10.063, 21.867], [2.974, 0.678, 22.153], [1.222, 7.341, 21.678], [3.072, 8.682, 19.508], [7.995, 2.309, 19.588], [8.226, 8.591, 23.258], [2.884, 4.924, 18.401], [2.974, 9.74, 23.68], [1.221, 2.09, 21.67], [4.723, 3.339, 23.254], [9.976, 9.738, 23.683], [9.972, 7.296, 23.636], [1.108, 7.689, 19.547], [9.974, 5.929, 22.162], [1.407, 2.25, 19.605], [1.223, 3.341, 23.256], [6.477, 0.676, 22.152], [2.974, 5.929, 22.161], [6.557, 10.387, 17.918], [9.97, 8.827, 19.799], [3.021, 3.458, 19.915], [6.496, 0.816, 20.02], [4.241, 3.921, 15.666], [4.732, 7.415, 19.585], [4.68, 2.27, 19.506], [6.474, 4.487, 23.682], [6.511, 6.345, 20.056], [1.104, 9.078, 17.83], [9.972, 1.251, 19.739], [2.706, 4.985, 16.343], [9.974, 4.486, 23.684], [2.963, 10.138, 18.116], [2.973, 4.487, 23.684], [9.86, 4.217, 16.159], [4.309, 0.092, 14.644], [3.364, 2.198, 15.422], [8.31, 10.26, 14.642], [6.969, 8.121, 14.037], [6.469, 4.892, 18.222], [5.445, 9.089, 12.211], [6.214, 8.59, 18.884], [1.093, 2.623, 16.174], [1.033, 3.798, 18.359], [7.939, 2.952, 15.807], [2.29, 7.413, 16.164], [6.189, 2.516, 12.141], [9.96, 0.78, 16.213], [2.2, 8.326, 14.184], [6.334, 7.413, 16.165]]}, "structure_after_r2SCAN": {"cell_angstrom": [10.5, 10.5, 29.0], "elements": "O Si O O O O Si O O O Si O O Si O O Si Si Si O O Si O O O Si Si O Si O O O Si O O Si Si O O Si O Si O Si O O O O Si Si O O Si O O Si O O Si O O O O O O O Si O O O Si O O O Hf O O O O O Hf O O Hf O O Hf O O O Hf O O O Hf O O O Hf O Hf O O O O O O O O O O O Hf O O Hf Hf Hf O O Hf O O Hf Hf Hf Hf Hf Hf Hf O O O Hf Hf Hf O O O O O O Hf O O Sr O Sr O Ca O O Ca O Ca Ca Sr O O Sr", "tags": "0100100010110011011101001011001101001001100010000001001000010111011011111122122211121122122121122121112221121222221121222221212221111111211112121111111111111111", "positions_angstrom": [[7.891, 5.193, 6.455], [9.372, 1.747, 10.504], [6.822, 0.282, 8.185], [1.609, 0.13, 8.135], [1.796, 1.686, 10.414], [0.536, 1.276, 6.014], [8.693, 3.921, 7.119], [8.406, 7.182, 8.156], [2.811, 9.355, 11.651], [0.491, 7.145, 8.049], [8.89, 4.616, 10.241], [7.805, 1.758, 10.016], [2.058, 3.404, 5.505], [9.74, 7.282, 9.095], [9.652, 6.062, 10.226], [6.86, 8.73, 9.953], [4.563, 2.6, 8.394], [1.955, 8.212, 12.518], [3.233, 5.315, 12.225], [7.324, 4.653, 10.765], [5.439, 8.671, 7.888], [9.649, 9.304, 11.413], [3.94, 5.146, 5.366], [1.858, 6.798, 5.776], [3.983, 7.862, 10.004], [4.308, 0.776, 6.065], [6.131, 5.792, 10.815], [0.386, 8.614, 12.193], [6.03, 9.64, 9.038], [7.02, 7.79, 5.982], [6.98, 2.085, 13.938], [3.746, 1.817, 12.31], [7.302, 1.797, 8.451], [9.77, 8.691, 9.892], [4.41, 7.724, 5.62], [0.564, 7.515, 6.452], [6.811, 8.31, 12.503], [9.622, 7.086, 5.824], [4.414, 2.258, 5.316], [2.985, 2.554, 11.146], [9.725, 0.477, 11.44], [1.221, 1.483, 8.938], [6.127, 2.892, 8.491], [3.434, 6.524, 6.102], [4.745, 5.239, 11.435], [3.928, 3.719, 7.439], [5.436, 10.142, 5.708], [4.317, 1.161, 7.656], [8.194, 6.815, 6.576], [3.628, 3.622, 5.85], [8.135, 2.38, 7.167], [3.526, 5.072, 13.746], [0.884, 2.815, 6.434], [3.536, 6.479, 7.712], [10.111, 1.476, 9.096], [1.424, 10.497, 6.513], [8.848, 4.271, 8.68], [2.868, 0.084, 5.777], [5.616, 8.594, 6.271], [9.573, 3.314, 11.005], [0.703, 9.109, 6.195], [6.775, 6.866, 11.774], [2.453, 4.066, 11.483], [4.748, 10.285, 9.868], [10.112, 3.799, 6.346], [4.044, 2.732, 9.885], [4.601, 7.112, 8.777], [1.507, 2.741, 7.95], [5.776, 6.129, 9.216], [8.251, 9.073, 12.188], [4.255, 9.193, 10.984], [2.404, 6.712, 11.95], [2.774, 9.591, 16.527], [7.552, 9.683, 17.714], [9.092, 1.115, 22.013], [7.344, 10.499, 21.726], [6.963, 1.815, 17.639], [5.592, 10.177, 23.537], [7.343, 7.775, 21.534], [7.34, 2.526, 21.526], [9.092, 5.591, 17.711], [3.566, 3.995, 17.759], [5.461, 4.676, 15.902], [3.841, 9.03, 23.115], [9.082, 6.689, 19.778], [5.496, 10.268, 15.867], [0.34, 9.031, 23.118], [0.34, 5.253, 21.728], [3.838, 1.212, 17.922], [3.841, 10.5, 21.723], [7.341, 3.776, 23.112], [5.466, 3.779, 19.674], [7.342, 5.25, 21.726], [0.384, 6.824, 17.81], [7.398, 8.093, 19.288], [2.092, 2.484, 23.482], [2.096, 7.735, 23.491], [7.438, 6.919, 17.635], [5.591, 6.364, 22.017], [2.094, 1.328, 19.905], [9.199, 10.856, 17.918], [0.678, 1.598, 17.809], [3.839, 5.252, 21.727], [5.588, 7.736, 23.485], [5.59, 2.484, 23.48], [3.616, 6.781, 17.747], [7.803, 4.278, 18.464], [3.837, 7.777, 21.531], [2.065, 6.602, 19.899], [3.839, 2.526, 21.526], [9.088, 2.483, 23.485], [0.341, 10.501, 21.725], [2.091, 1.115, 22.011], [0.338, 7.779, 21.536], [2.209, 9.1, 19.391], [7.13, 2.703, 19.45], [7.343, 9.029, 23.117], [2.015, 5.319, 18.273], [2.09, 10.177, 23.538], [0.338, 2.528, 21.528], [3.84, 3.776, 23.112], [9.093, 10.176, 23.541], [9.088, 7.734, 23.494], [0.238, 8.11, 19.405], [9.091, 6.366, 22.02], [0.541, 2.689, 19.486], [0.339, 3.779, 23.114], [5.593, 1.113, 22.01], [2.09, 6.367, 22.019], [5.67, 10.768, 17.752], [9.076, 9.247, 19.671], [2.16, 3.881, 19.779], [5.624, 1.231, 19.86], [3.503, 4.198, 15.626], [3.853, 7.829, 19.438], [3.832, 2.676, 19.388], [5.59, 4.925, 23.54], [5.625, 6.768, 19.902], [0.229, 9.522, 17.762], [9.104, 1.674, 19.641], [1.906, 5.277, 16.173], [9.09, 4.924, 23.542], [2.075, 10.58, 18.028], [2.089, 4.925, 23.542], [9.13, 4.696, 15.994], [3.472, 0.372, 14.571], [2.575, 2.519, 15.294], [7.674, 10.529, 14.745], [6.817, 8.214, 14.078], [5.637, 5.281, 18.113], [5.366, 9.073, 12.149], [5.349, 9.007, 18.743], [0.327, 3.067, 16.039], [0.16, 4.245, 18.258], [7.316, 3.306, 15.787], [1.703, 7.702, 16.093], [6.037, 2.617, 12.047], [9.202, 1.213, 16.149], [2.268, 8.415, 14.044], [5.612, 7.745, 16.032]]}, "run_times": ["melt and quench of 2 cells with the learned potential PET-MAD, 64 runs (160 atoms): 1,929 to 5,325 s each on 4 vCPUs (AMD EPYC, Intel Xeon).", "r²SCAN relaxation, 127 runs (160 atoms): 106 to 887 s each on 16 vCPUs (AMD EPYC, Intel Xeon).", "HSE06 single point, 4 runs (160 atoms): 398 to 723 s each on 16 vCPUs (AMD EPYC, Intel Xeon)."]}